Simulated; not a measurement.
{"formula": "Rh4Ir2Pd", "space_group": "R-3m", "property": "orbital make-up of the electronic states", "method": {"name": "r²SCAN, with Löwdin's projections of the states", "program": "our DFT code", "known_error": "In our tests on 61 crystals, our DFT code and VASP agreed within 0.05 eV on a centre and 1 point on a share nine times in ten, but another choice of orbitals often changes a share by 10 to 60% of itself, and typically moves a centre by 0.1 eV, or by 0.3 for an early metal's d and 0.7 for a metal's p."}, "notes": ["Our DFT code projects the states on free atoms' orbitals, made orthogonal by Löwdin's method, and our own script averages over energy, so counts and shares are approximate.", "A shell's centre is the mean energy of the middle 80% of its filled states, over all its element's atoms, and its marks are the means around their 10% and 90% points. Its count includes its share of the bonds, so a formally empty shell has one too.", "Energies are from the Fermi level, and states are counted down to −12 eV. A shell may have gaps between its marks, so its centre is a mean and needn't be a level. Weight in a distant band can pull a mark far out, and the centre too.", "Densities of states are of both spins, and are converged to about 5%, except beside narrow peaks and in dips. Those at the Fermi level are averaged over about 0.1 eV, so beside a steep edge they take in its tail.", "The rest of the states lies in shells that aren't named, such as most elements' outer s, or in no orbital, as between the atoms. Most metals' empty p shells aren't projected on, so their neighbours' counts and shares take in part of that weight.", "These states are calculated without spin–orbit coupling, which would split Ir 5d."], "values": {"filled_shells": {"Rh 4d": {"electrons_per_atom": 8.1, "centre_eV": -3.09, "lower_mark_eV": -5.7, "upper_mark_eV": -0.7}, "Ir 5d": {"electrons_per_atom": 7.8, "centre_eV": -3.92, "lower_mark_eV": -6.5, "upper_mark_eV": -0.9}, "Pd 4d": {"electrons_per_atom": 9.2, "centre_eV": -3.06, "lower_mark_eV": -5.2, "upper_mark_eV": -0.8}}, "states_at_the_fermi_level_per_eV_per_atom": 1.25, "mean_states_per_eV_per_atom_in_ranges_from_the_fermi_level": {"−1.5 to 0 eV": 1.19, "−0.3 to 0 eV": 1.13, "0 to 0.3 eV": 1.25, "0 to 1.5 eV": 0.99}, "shares_at_the_fermi_level_percent": {"Rh 4d": 57, "Ir 5d": 25, "Pd 4d": 12, "the rest": 5}, "states_at_the_fermi_level_per_eV_per_atom_of_its_element": {"Rh 4d": 1.25, "Ir 5d": 1.09, "Pd 4d": 1.07}}, "structure": {"cell": {"a": 2.705, "c": 46.439}, "sites": [["Rh", "6c", 0, 0, 0.1428], ["Rh", "6c", 0, 0, 0.2844], ["Ir", "6c", 0, 0, 0.429], ["Pd", "3a", 0, 0, 0]], "relaxed_in": "r²SCAN", "starting_structure": "a calculated one from the Alexandria database"}, "ground_state": {"method": "r²SCAN", "program": "our DFT code", "energy_above_hull_meV_per_atom": 28, "magnetic_order": "none"}, "notes_on_the_results": {"notes": ["Within 1.5 eV of the Fermi level the density of states, per eV and atom and averaged over about 0.1 eV, is highest (1.61) at +0.50 eV. Within 1.5 eV of the Fermi level it is lowest (0.24) at the upper end of that range."]}, "run_times": {"this_property": ["Our DFT code, r²SCAN single point with density of states (7 atoms, 15×15×15 k-mesh, 28×28×28 k-mesh for the density of states): 71 s on 16 vCPUs (AMD EPYC)."]}}